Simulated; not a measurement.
{"formula": "BeAl2O4", "space_group": "Pnma", "property": "the electronic and static permittivities, Born charges and optical vibrations at Γ", "method": {"name": "the dielectric response, starting from the crystal as relaxed in B3LYP", "program": "our DFT code", "run_in": "B3LYP", "as_run": ["Our DFT code calculated the response to a field and the vibrations at Γ by perturbation theory in B3LYP, for the relaxed crystal. The force constants come from a coarser k-mesh than usual, and are corrected by the change that r²SCAN shows between the two."], "by_quantity": ["birefringence: B3LYP, of the electrons alone, at long wavelengths; in size", "refractive index: B3LYP, of the electrons alone, at long wavelengths"], "in_general": "Perturbation theory gives the electronic permittivity and, except in most magnets, the Born charges. Where it can't take the ground state's functional, another stands in. Harmonic vibrations give the ions' part. Against measurements, r²SCAN's electronic permittivity was typically 5% off (HSE06's 2%), at worst 31% high or 66% low, and the top frequency 3%. Across 120 crystals, r²SCAN's static permittivity was typically 4% off below 20, and 21% above. Our DFT code gives the electrons' response and force constants. A repeat uses VASP. Our own scripts take slopes where runs give only forces or Berry phases, impose symmetry and sum rules, find the modes, and apply Gonze and Lee's formulas."}, "notes": ["Our DFT code calculated the response to a field and the vibrations at Γ by perturbation theory in B3LYP, for the relaxed crystal. The force constants come from a coarser k-mesh than usual, and are corrected by the change that r²SCAN shows between the two."], "structure": {"cell": {"a": 9.453, "b": 5.501, "c": 4.437}, "sites": [["Be", "4c", 0.0926, 0.25, 0.4335], ["Al", "4a", 0, 0, 0], ["Al", "4c", 0.2732, 0.25, 0.9944], ["O", "4c", 0.0904, 0.25, 0.7872], ["O", "4c", 0.4337, 0.25, 0.2411], ["O", "8d", 0.1626, 0.0163, 0.2581]], "relaxed_in": "B3LYP", "starting_structure": "a measured one from the Crystallography Open Database"}, "values": {"electronic_permittivity": 2.93, "static_permittivity": 9.3, "refractive_index": 1.713, "birefringence": 0.006, "lowest_optical_vibration_at_Γ_in_cm⁻¹": 149, "highest_vibration_at_Γ_without_the_longitudinal_shift_in_cm⁻¹": 955, "highest_vibration_at_Γ_with_the_longitudinal_shift_in_cm⁻¹": 1086}, "notes_on_the_results": {"notes": ["Electronic permittivity ε∞, with the ions held: 2.93 along a, 2.95 along b and 2.93 along c, with a mean of 2.93. Well below the gap and above the vibrations, the mean gives a refractive index of 1.713, and the birefringence is 0.006.", "Born charges in e, as means over directions: Be +1.78 (principal values +1.63, +1.72 and +1.99), Al1 +2.87 (principal values +2.70, +2.74 and +3.18), Al2 +3.08, O1 −1.93 (principal values −2.19, −1.80 and −1.80), O2 −1.94 (principal values −2.22, −1.82 and −1.77), O3 −1.93 (principal values −2.23, −1.83 and −1.75).", "Static permittivity, with the ions free and the cell held: 9.79 along a, 9.51 along b and 8.60 along c, with a mean of 9.30. Of the 6.36 that the ions add to the mean, 0.88 comes from the vibration at 479 cm⁻¹ (kinetic energy 65% Al, 23% O and 13% Be), 0.86 from that at 517 cm⁻¹ (53% O and 43% Al) and 0.71 from that at 419 cm⁻¹ (59% Al, 26% O and 16% Be). The lowest vibration that adds 0.1 or more is at 344 cm⁻¹ (83% Al and 16% O), and adds 0.29. The polar vibrations' mean frequency, weighted by what each adds and taken over inverse squares, is 459 cm⁻¹.", "Optical vibrations at Γ, without the longitudinal shift, run from 149 to 955 cm⁻¹, and number 81. The lowest one's kinetic energy is 48% Al and 45% O, and the highest one's 79% Be and 16% O. With the field that a long polar wave brings, the highest frequency in any direction is 1086 cm⁻¹, and that vibration's kinetic energy is 59% Be and 34% O."]}, "run_times": {"this_calculation": ["Our DFT code, B3LYP DFPT Γ-point phonons with their ground state (28 atoms, 18 k-points): 13 min on 16 vCPUs (Intel Xeon).", "Our DFT code, r²SCAN DFPT Γ-point phonons with their ground state, 2 runs (28 atoms): 88 s (18 k-points) and 6.8 min (48 k-points) on 16 vCPUs (Intel Xeon).", "Our DFT code, B3LYP single point (28 atoms, 12 k-points): 21 s on 16 vCPUs (Intel Xeon).", "Our DFT code, B3LYP DFPT permittivity and Born charges with their ground state (28 atoms, 12 k-points): 2.1 min on 16 vCPUs (Intel Xeon).", "Together these used 6.3 vCPU-hours."]}}